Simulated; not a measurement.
{"formula": "BaAg2BiP", "space_group": "P4/nmm", "property": "surface energy and work function", "of": {"face": "(0 0 1)", "termination": "half a plane of Ag, with P at 1.38 Å beneath it as cut"}, "method": {"name": "r²SCAN+rVV10 on a slab", "program": "dft"}, "notes": ["The cut leaves half of one plane on each side, and a face that ends in a whole plane can have very different values.", "The cut breaks 18.5 Ag–P (2.70 Å), 18.5 Ba–Ag (3.40 Å) and 9.3 Ag–Ag (3.29 Å) bonds per nm², besides 9.3 Ba–P (3.86 Å) contacts, for the two new faces together.", "The slab is bare and stoichiometric. A learned potential (PET-OMat) chose its cut and starting positions, from which r²SCAN+rVV10 relaxed it.", "The values leave out spin–orbit coupling."], "caution": "Some of these results are doubtful; see the notes after them.", "structure": {"origin_choice": 2, "cell": {"a": 4.65, "c": 11.474}, "sites": [["Ba", "2c", 0.25, 0.25, 0.2159], ["Ag", "2a", 0.75, 0.25, 0], ["Ag", "2c", 0.25, 0.25, 0.6659], ["Bi", "2b", 0.75, 0.25, 0.5], ["P", "2c", 0.25, 0.25, 0.8797]], "relaxed_in": "r²SCAN+rVV10", "starting_structure": "a calculated one from the Open Quantum Materials Database", "slab": {"atoms": 20, "thickness_A": 11.5, "surface_cell": {"a": 6.58, "b": 6.58, "gamma": 90.0}}}, "values": {"surface_energy_J_per_m2": null, "work_function_eV": null}, "ground_state": {"method": "r²SCAN+rVV10", "program": "dft", "energy_above_hull_meV_per_atom": 37, "magnetic_order": "none"}, "notes_on_the_results": {"notes": ["More than 3.5 Å below the face, neighbouring atoms move 0.5 Å against each other as the slab relaxes, so it may no longer be a piece of this crystal. So its figures are unreliable, and none is given as a value."], "on_the_method": {"known_error": "None applies, since it gives no value."}}, "run_times": {"this_property": ["The learned potential PET-OMat, first guess at the structure, which DFT may not use (10 atoms): 8 s on 4 vCPUs (AMD EPYC).", "The learned potential PET-OMat, screening and relaxations of candidate slabs, 3 runs (at most 112 atoms): from 30 s (1 face) to 4.7 min (13 faces) on 16 vCPUs, summing to 5.8 min.", "r²SCAN+rVV10 relaxation in a fixed cell, 4 runs (cell with vacuum): from 28 s (20 atoms, 36 k-points, 5 steps) to 81 s (30 atoms, 32 k-points, 6 steps) on 16 vCPUs, summing to 3.5 min.", "r²SCAN+rVV10 single point, 8 runs: from 17 s (10 atoms, 840 k-points) to 49 s (20 atoms, 72 k-points, cell with vacuum) on 16 vCPUs, summing to 4.4 min.", "Together these used 3.7 vCPU-hours.", "These runs were for 4 cuts of its faces together."]}}